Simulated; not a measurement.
{"formula": "Cu2ZnGeTe4", "space_group": "I-42m", "property": "dilute substitutional solute", "of": {"solute": "Si"}, "method": {"name": "r²SCAN+rVV10 supercell, relaxed in a fixed cell and corrected for its strain", "program": "dft", "known_error": "In pure non-magnetic metals, plain r²SCAN missed 22 measured heats of solution by 0.13 eV on average and up to 0.5, 32 changes of volume by 0.6 Å³ and up to 3.8, with transition metals' the worst, and 18 bindings with a vacancy by 0.07 eV and up to 0.2, and all three heats at saturation were 0.3 to 0.7 eV too high; no compound was checked."}, "notes": ["One atom of Si took the place of one of Ge or Zn or Te or Cu in a supercell of 48 atoms that repeats every 11.2 Å, and the atoms were relaxed in the fixed cell. Each of four unlike sites was calculated.", "The values leave out spin–orbit coupling.", "The remaining notes are on the crystal's structure and ground state.", "r²SCAN+rVV10 puts Cu's and Ag's filled d levels too high, so such a compound's gap is typically 0.6 to 1.1 eV too narrow, and can close."], "caution": "Some of these results are doubtful; see the notes after them.", "structure": {"cell": {"a": 5.994, "c": 11.917}, "sites": [["Cu", "4d", 0, 0.5, 0.25], ["Zn", "2a", 0, 0, 0], ["Ge", "2b", 0, 0, 0.5], ["Te", "8i", 0.2487, 0.2487, 0.3674]], "relaxed_in": "r²SCAN+rVV10", "starting_structure": "a calculated one from the Materials Project"}, "values": {"replaces": "Ge", "heat_of_solution_from_its_element_eV": -0.15, "chemical_potential_of_the_replaced_atom_for_that_heat_from_its_element_eV": -0.14, "heat_of_solution_at_saturation_eV": 0.03, "change_of_volume_Å3_per_solute_atom": -4.9}, "ground_state": {"method": "r²SCAN+rVV10", "program": "dft", "energy_above_hull_meV_per_atom": 14, "magnetic_order": "none"}, "notes_on_the_results": {"notes": ["Its heat of solution on Ge is −0.15 eV, counted from Si (space group Fd-3m), so dissolving it gives off heat. That is for the growth of the host that favours the solute most, with a chemical potential, counted from the element at 0 K, of −0.14 eV for Ge, in equilibrium with elemental Te and solid GeTe from Alexandria. The heat would be 1.14 eV on Zn, 1.69 eV on Te and 2.16 eV on Cu, in the growth that favours each. So those differences needn't be site preferences. The Si prefers the site of Ge to that of Zn by 1.28 eV where the host is grown poorest in Ge or Zn or Te or Cu. At saturation the heat on Ge is 0.03 eV, with chemical potentials, counted from the elements at 0 K, of −0.04 eV for Si and 0.00 eV for Ge, in equilibrium with elemental Ge, solid GeTe from Alexandria and solid Si₂Te₃ from our own calculations. That heat depends on how stable solid GeTe and solid Si₂Te₃ really are, for which only a predicted structure was used. With little or no cost even then, it may dissolve far beyond the dilute limit, or form a compound that isn't listed.", "With the Si on Ge, relaxing moves the nearest atoms: 4 Te by 0.07 Å inwards. The Si stays on the site, and as nearest neighbours has 4 Te at 2.56 Å. By the cell's stress and the host's bulk modulus, each atom of Si would shrink the crystal by 4.9 Å³, or 18% of a mean atom's volume. This state has no moments, and no run started with one on the solute.", "On Zn the Si would change the volume by +10.1 Å³, and has 4 Te at 2.57 Å. On Te it would change the volume by −15.7 Å³, and has 2 Cu at 2.30 Å, 1 Zn at 2.40 Å and 1 Ge at 2.42 Å. On Cu it would change the volume by +25.2 Å³, and has 4 Te at 2.54 Å.", "No site between the atoms was calculated. Each cell was relaxed again after the Si had been pushed 0.3 Å off its place, so that no symmetry could hold it. That gained no more than 0.02 eV. A lower form may still have been missed. Zero-point motion and the entropy of vibrations are left out.", "Only the neutral solute was calculated. The host's bands only touch or overlap slightly, so the real crystal may have a gap, and a charged solute may then cost less."]}, "run_times": {"this_property": ["Choice of a supercell: 3 s on 16 vCPUs (AMD EPYC).", "r²SCAN+rVV10 single point (8 atoms, 840 k-points): 34 s on 16 vCPUs (AMD EPYC).", "r²SCAN+rVV10 single point, 10 runs: from 42 s (8 atoms, 840 k-points) to 6.1 min (48 atoms, 140 k-points) on 16 vCPUs (AMD EPYC), summing to 26 min.", "r²SCAN+rVV10 relaxation in a fixed cell, 12 runs (48 atoms, 12 k-points): from 43 s (4 steps) to 1.8 min (10 steps) on 16 vCPUs (AMD EPYC), summing to 12 min.", "Together these used 11 vCPU-hours.", "Its runs, timed or not, include those on the perfect crystal, but not any shared ones behind its elements' energies and its competing phases."]}}